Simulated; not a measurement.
{"formula": "Sr2MgPuO6", "space_group": "P2_1/c", "property": "magnetic ordering temperature, exchange couplings and magnons", "method": {"name": "r²SCAN+U (U = 1 eV on Pu) fit to collinear orders' energies, with a classical Monte Carlo", "program": "The DFT code and UppASD 6.0.2", "known_error": "Our tests had too few crystals with such spins to give its error."}, "notes": ["These values belong to the calculated collinear order, which may well not be the real one, and another order would have others.", "The couplings are from the energies of collinear orders, with the relaxed crystal held. 17 runs were made, in cells of up to 40 atoms. The k-meshes have 16 to 36 points.", "The Curie–Weiss temperature is much rougher than an ordering temperature, and can have the wrong sign where couplings compete.", "With the same couplings, quantum spins S would have mean-field and Curie–Weiss temperatures (S + 1)/S times as large as these classical ones.", "With a U the couplings and magnons may still be too strong. Classical spins order too low, which can hide that in the temperature.", "The remaining notes are on the crystal's structure and ground state.", "r²SCAN+U can choose the wrong magnetic order, or give one to a crystal that really has none."], "caution": "The crystal's structure or ground state is in some doubt; see the notes after the results.", "structure": {"cell": {"a": 5.773, "b": 5.771, "c": 10, "beta": 125.51}, "sites": [["Sr", "4e", 0.2439, 0.0307, 0.7491], ["Mg", "2a", 0, 0, 0], ["Pu", "2d", 0.5, 0, 0.5], ["O", "4e", 0.1817, 0.2122, 0.4645], ["O", "4e", 0.2485, 0.718, 0.4624], ["O", "4e", 0.324, 0.0159, 0.2528]], "relaxed_in": "r²SCAN+U (U = 1 eV on Pu)", "starting_structure": "a calculated one from the Alexandria database"}, "values": {"curie_temperature_K": null}, "ground_state": {"method": "r²SCAN+U", "program": "dft", "energy_above_hull_meV_per_atom": 17, "magnetic_order": "ferromagnetic", "kind_of_order_is_decided_in_this_method": false}, "notes_on_the_results": {"notes": ["Because of the f moments of Pu, none of the figures below is given as a value.", "They are fitted to E = −Σ J e·e over pairs of unit vectors, so a positive J favours parallel spins. There are 6 couplings, out to 8.2 Å, which take in those of longer bonds. The fit has no separate term for one bond within that reach, at 8.16 Å, so its coupling is either missing or taken in by others. The fit misses the energies by 0.00 meV per spin, where those energies span 0.84 meV per spin. The spins are Pu 2.0 μB, by the orders' net moments. Spin–orbit coupling is left out, and the functional describes the f moments of Pu badly, so what follows may be far from the truth.", "The chief couplings in meV, each with the first atom's number of such neighbours: Pu–Pu +0.07 (4 at 5.76 Å), −0.13 (2 at 5.77 Å), +0.13 (4 at 5.77 Å), −0.08 (2 at 5.77 Å), 0.00 (2 at 8.14 Å), −0.01 (2 at 8.16 Å).", "All of one atom's couplings add up to: Pu +0.36 meV.", "Cooled in UppASD, the model ends in a spiral with a period of about 7.8 Å, 0.04 meV per spin below this order. That gain is 19.8% of the cooled state's energy. In that state the Pu–Pu pairs at 5.76 Å that are parallel in this order have a mean cosine of −0.26, and the Pu–Pu pairs at 5.77 Å that are parallel in this order have a mean cosine of −0.34.", "In a classical Monte Carlo (UppASD) the cooled state orders at 0.71 K, against 1.8 K in mean field. That state isn't the collinear order that was calculated. The Curie–Weiss temperature is +1.4 K for these classical spins.", "The remaining notes are on the crystal's structure and ground state.", "The ground state's moments on plutonium are the spins alone, without the orbital moments that spin–orbit coupling brings. The real moments on plutonium, and their order, may be quite different, or they may vanish.", "The magnetic order is undecided, since the lowest states are too close to rank with confidence.", "The gap depends on the order: in r²SCAN+U and on the same k-points, another state, with opposed spins and no net moment, has a gap that is 0.20 eV wider."]}, "run_times": {"this_property": ["r²SCAN+U single point, 16 runs (spin-polarised): from 30 s to 90 s (both of those: 40 atoms, 16 k-points) on 16 vCPUs, summing to 15 min.", "r²SCAN+U single point (20 atoms, 36 k-points, spin-polarised): 73 s on 4 vCPUs (Intel Xeon).", "UppASD, classical Heisenberg Monte Carlo temperature scan with the model's ground state (2 spins and 16 couplings per cell, supercells of some thousands of spins): 21 s on 16 vCPUs (Intel Xeon).", "Together these used 4.2 vCPU-hours."]}}